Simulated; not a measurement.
{"formula": "Sr3CaNb2O9", "space_group": "P2_1/c", "property": "band gap under pressure", "method": {"name": "r²SCAN, from cells of slightly less and more volume with the shape and atoms relaxed, at 0 K", "program": "dft", "known_error": "In our tests of r²SCAN on nine mostly stiff crystals without moments, the gap's dE/d ln V was on average 1.0 eV from the measured one and its dE/dP 7 meV per GPa, though a soft crystal's error per GPa can be many times that."}, "notes": ["The remaining notes are on the crystal's structure and ground state.", "In a wide-gap oxide of Ti, V, Nb, Ta, Mo or W, the gap in r²SCAN is typically 0 to 15% below the measured edge of absorption, by our tests."], "caution": "Some of these results are doubtful; see the notes after them.", "structure": {"cell": {"a": 14.235, "b": 5.816, "c": 9.972, "beta": 90.26}, "sites": [["Sr", "4e", 0.0863, 0.0376, 0.3362], ["Sr", "4e", 0.2523, 0.5334, 0.5088], ["Sr", "4e", 0.4077, 0.034, 0.667], ["Ca", "2a", 0, 0, 0], ["Ca", "2b", 0.5, 0, 0], ["Nb", "4e", 0.1627, 0.5057, 0.172], ["Nb", "4e", 0.3366, 0.0031, 0.3388], ["O", "4e", 0.0648, 0.1875, 0.6042], ["O", "4e", 0.0927, 0.7212, 0.6353], ["O", "4e", 0.1197, 0.0245, 0.8529], ["O", "4e", 0.2268, 0.5152, 0.9878], ["O", "4e", 0.2507, 0.2156, 0.2202], ["O", "4e", 0.2728, 0.7244, 0.2435], ["O", "4e", 0.3794, 0.2287, 0.9325], ["O", "4e", 0.4037, 0.6998, 0.9557], ["O", "4e", 0.435, 0.0211, 0.21]], "relaxed_in": "r²SCAN", "starting_structure": "a guess, made by putting other elements into another crystal's structure, and relaxing or resizing it with learned potentials"}, "values": {"gap_slope_with_pressure_meV_per_GPa": 8.7, "gap_slope_with_log_volume_eV": -1.13, "least_direct_gap_slope_with_log_volume_eV": -0.89, "hydrostatic_bulk_modulus_GPa": 130}, "ground_state": {"method": "r²SCAN", "program": "dft", "energy_above_hull_meV_per_atom": 0, "band_gap_eV": 3.68, "magnetic_order": "none"}, "notes_on_the_results": {"notes": ["With 2% less and more volume (steps of 0.02 in ln V), and the shape and atoms relaxed, the pressure changes by +2.78 and −2.44 GPa, which is a bulk modulus of 130 GPa. Each 1% of volume changes a by 0.36%, b by 0.33% and c by 0.30%, and the angles too.", "The r²SCAN gap changes by +25 meV when squeezed and by −20 meV when stretched, so dE/d ln V is −1.13 eV and dE/dP is 8.7 meV per GPa.", "The least direct gap changes by +20 meV when squeezed and by −16 meV when stretched, so its dE/d ln V is −0.89 eV and its dE/dP is 6.8 meV per GPa.", "A slope of under 1 eV in the volume is within the method's error, so even its sign is unsure."]}, "run_times": {"this_property": ["r²SCAN relaxation in a fixed cell, 7 runs (60 atoms, 48 k-points): from 68 s (3 steps) to 2.6 min (6 steps) on 16 vCPUs (Intel Xeon), summing to 13 min.", "r²SCAN single point with band energies, 3 runs (60 atoms, 12 k-points, bands at 37 k-points): 33 to 43 s each on 16 vCPUs (Intel Xeon), summing to 1.8 min.", "Together these used 3.9 vCPU-hours."]}}